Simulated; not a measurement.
{"formula": "La2MnInSe5", "space_group": "Cmc2_1", "property": "Bader charges", "method": {"name": "r²SCAN+rVV10, with Bader's analysis of the density", "program": "our DFT code", "known_error": "In our tests on over 100 crystals, our DFT code's and VASP's mean charges of an element differed by 0.01 e in the median, and by about 0.3 e at most, in perchlorates, where our DFT code's match a calculation with all the electrons."}, "notes": ["Sites are numbered by element in the order of the structure's list, and are given only where an element's atoms differ by 0.05 e or more.", "A Bader charge is not an oxidation state: in a salt it's usually smaller, and in an alloy it also counts how the atoms share the space.", "Our own script averages the atoms' charges, and gives any maximum of the density on a bond between two like atoms of a non-metal or metalloid to those atoms.", "Electrons between the atoms, as in an electride, count as an atom's unless the density has a maximum there.", "The remaining notes are on the crystal's structure and ground state.", "r²SCAN+rVV10 can give a metal moments that are too large, or that the real one lacks, and can choose the wrong order."], "caution": "The crystal's structure or ground state is in some doubt; see the notes after the results.", "values": {"mean_charges_e": {"La": 1.83, "Mn": 1.02, "In": 0.84, "Se": -1.11}, "charges_of_unlike_sites_e": {"Se1": -1.08, "Se2": -1.1, "Se3": -1.05, "Se4": -1.11, "Se5": -1.19}, "mean_basin_volumes_Å3": {"La": 21.5, "Mn": 13.5, "In": 19.9, "Se": 29.9}}, "structure": {"cell": {"a": 4.166, "b": 17.356, "c": 12.508}, "sites": [["La", "4a", 0, 0.1182, 0], ["La", "4a", 0, 0.1235, 0.354], ["Mn", "4a", 0, 0.4304, 0.1097], ["In", "4a", 0, 0.1845, 0.689], ["Se", "4a", 0, 0.0054, 0.682], ["Se", "4a", 0, 0.3022, 0.0065], ["Se", "4a", 0, 0.305, 0.3416], ["Se", "4a", 0, 0.3392, 0.6753], ["Se", "4a", 0, 0.4983, 0.9282]], "relaxed_in": "r²SCAN+rVV10", "starting_structure": "a calculated one from the Alexandria database"}, "ground_state": {"method": "r²SCAN+rVV10", "program": "our DFT code", "energy_above_hull_meV_per_atom": 75, "magnetic_order": "antiferromagnetic"}, "notes_on_the_results": {"notes": ["The remaining notes are on the crystal's structure and ground state.", "The ground state's bands, in r²SCAN+rVV10, touch or overlap only slightly, and that functional can close a real gap."]}, "run_times": {"this_property": ["Our DFT code, r²SCAN+rVV10 single point with Bader charges (36 atoms, 96 k-points, spin-polarised): 5.3 min on 16 vCPUs (AMD EPYC)."]}}